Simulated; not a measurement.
{"formula": "Sn2P2S6", "space_group": "Pc", "property": "relaxed structure and ground state", "method": {"name": "rVV10", "program": "VASP 6.6.1", "in_general": "The crystal is relaxed with density functional theory in VASP, a plane-wave PAW code, using rVV10, a nonlocal van der Waals functional, with spin. DFT starts from a learned potential's guess (PET-MAD or PET-OMat) where that lies near the starting structure, and from the starting structure too where the guess goes far. A few collinear magnetic orders are tried wherever a moment survives, and the relaxation keeps the starting symmetry unless such an order lowers it. All this is at 0 K, for perfectly ordered crystals, without zero-point energy, spin–orbit coupling or a Hubbard U. VASP gives the energies, forces and stresses, and our own optimiser moves the atoms and the cell, with the stress corrected for the finite cutoff."}, "notes": ["Its formula, as written here, counts as 2 formula units."], "values": {"volume_Å3_per_atom": 23.64, "density_g_per_cm3": 3.45, "formation_energy_eV_per_atom": -0.41, "band_gap_eV": 1.76, "least_direct_gap_eV": 1.95, "magnetic_order": "none"}, "structure": {"cell": {"a": 6.674, "b": 7.523, "c": 11.379, "beta": 124.15}, "sites": [["Sn", "2a", 0, 0.1226, 0], ["Sn", "2a", 0.451, 0.3677, 0.5091], ["P", "2a", 0.0774, 0.3633, 0.6622], ["P", "2a", 0.3358, 0.1422, 0.7963], ["S", "2a", 0.1134, 0.0543, 0.2857], ["S", "2a", 0.3049, 0.4448, 0.1701], ["S", "2a", 0.4887, 0.0583, 0.6904], ["S", "2a", 0.5767, 0.2441, 0.9944], ["S", "2a", 0.8397, 0.2522, 0.4662], ["S", "2a", 0.915, 0.4492, 0.7605]], "relaxed_in": "rVV10", "starting_structure": "a measured one from the Crystallography Open Database", "before_relaxation": {"space_group": "Pc", "cell": {"a": 6.513, "b": 7.488, "c": 11.31, "beta": 124}, "sites": [["Sn", "2a", 0, 0.1144, 0], ["Sn", "2a", 0.4363, 0.3755, 0.5009], ["P", "2a", 0.0682, 0.3608, 0.6566], ["P", "2a", 0.322, 0.1447, 0.7904], ["S", "2a", 0.0979, 0.052, 0.278], ["S", "2a", 0.2975, 0.4483, 0.1672], ["S", "2a", 0.4813, 0.0633, 0.6877], ["S", "2a", 0.5606, 0.2437, 0.9879], ["S", "2a", 0.8361, 0.2511, 0.4628], ["S", "2a", 0.8992, 0.4462, 0.7518]]}}, "measured": ["Measured at an unlisted temperature: a = 6.513 Å, b = 7.488 Å, c = 11.310 Å and β = 124.00° (Zeitschrift für Naturforschung B 29, 312, 1974; COD 7222638). The relaxed volume is 3.4% larger. In the measured cell, the relaxed fractional coordinates put every atom within 0.09 Å of its measured place."], "notes_on_the_results": {"notes": ["Relaxed Sn₂P₂S₆ (its formula unit is taken as SnPS₃): space group Pc, 20 atoms in the primitive cell, 23.64 Å³ per atom, 3.45 g/cm³", "Neighbours: Sn1 and Sn2 have 8 S at 2.86 to 3.47 Å [1 more S at 3.92 to 3.99 Å]. P1 and P2 have 3 S at 2.05 to 2.07 Å and 1 P at 2.26 Å. S1 and S3 have 1 P at 2.05 to 2.07 Å and 3 Sn at 2.94 to 3.29 Å. S2, S4 and S5 have 1 P at 2.05 to 2.06 Å and 2 Sn at 2.88 to 3.07 Å. S6 has 1 P at 2.05 Å and 3 Sn (1 at 2.86, 1 at 3.37 and 1 at 3.47 Å). The shortest Sn–P distance is 3.45 Å.", "DFT ends in this structure both from the starting structure and from a learned potential's guess.", "Formation energy: −0.410 eV per atom, from grey Sn (space group Fd-3m), black P (space group Cmce; measured enthalpies usually start from red P or else from white P, which lies higher) and orthorhombic S₈ (space group Fddd).", "Magnetism: no moments survive from a start with parallel spins.", "Band gap (rVV10): 1.76 eV, indirect, from a point near k = (0, 0.33, 0) to a point near k = (0.5, 0.3, 0). The least direct gap is 1.95 eV, at a point near k = (0.42, 0, −0.68). Here k is in the reciprocal axes of the conventional cell."]}, "run_times": {"this_calculation": ["VASP, rVV10 single point, 2 runs (20 atoms, 12 k-points, spin-polarised, light settings): 58 to 73 s each on 32 vCPUs.", "The learned potential PET-OMat, finite-difference Hessian to precondition DFT's relaxation, 3 runs (20 atoms): 10 to 17 s each on 4 vCPUs, summing to 38 s.", "VASP, rVV10 relaxation, 3 runs (20 atoms): from 2.9 min (8 k-points, 5 steps) to 7.4 min (12 k-points, 9 steps) on 32 vCPUs, summing to 14 min.", "VASP, rVV10 single point with band energies (20 atoms, 24 k-points, bands at 190 k-points): 7.1 min on 32 vCPUs (Intel Xeon).", "Together these used 13 vCPU-hours."]}}